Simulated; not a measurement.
{"formula": "Bi4Te3S3", "space_group": "R3m", "property": "surface energy and band edges", "of": {"face": "(0 0 0 1)", "terminations": ["Te, with Bi at 1.79 Å, S at 3.58 Å, Bi at 5.31 Å, Te at 7.12 Å and Te at 10.28 Å beneath it as cut", "S, with Bi at 1.33 Å beneath it as cut"]}, "method": {"name": "r²SCAN+rVV10 on a slab", "program": "dft"}, "notes": ["The cut breaks no bond between nearest neighbours.", "The slab's two sides differ, so its energy and stress are their means, and any pair of numbers is in the order of the terminations.", "The slab is bare and stoichiometric. A learned potential (PET-OMat) chose its cut.", "The values leave out spin–orbit coupling.", "The remaining notes are on the crystal's structure and ground state.", "Without spin–orbit coupling, the gap in r²SCAN+rVV10 of a compound of Pb, Bi or Po can be far wider than the real one, as it is in PbTe and Bi₂Te₃.", "With spin–orbit coupling a gap in r²SCAN+rVV10 is usually too narrow, so it needn't be nearer the real one than the gap without."], "caution": "Some of these results are doubtful; see the notes after them.", "values": {"mean_surface_energy_J_per_m2": null, "ionisation_energy_eV": null, "electron_affinity_eV": null}, "structure": {"cell": {"a": 4.197, "c": 59.633}, "sites": [["Bi", "3a", 0, 0, 0], ["Bi", "3a", 0, 0, 0.1013], ["Bi", "3a", 0, 0, 0.4937], ["Bi", "3a", 0, 0, 0.6072], ["Te", "3a", 0, 0, 0.1907], ["Te", "3a", 0, 0, 0.4046], ["Te", "3a", 0, 0, 0.9103], ["S", "3a", 0, 0, 0.3038], ["S", "3a", 0, 0, 0.689], ["S", "3a", 0, 0, 0.7979]], "relaxed_in": "r²SCAN+rVV10", "starting_structure": "a calculated one from the Materials Project", "slab": {"atoms": 20, "thickness_A": 39.8, "surface_cell": {"a": 4.2, "b": 4.2, "gamma": 120.0}}}, "ground_state": {"method": "r²SCAN+rVV10", "program": "dft", "energy_above_hull_meV_per_atom": 14, "magnetic_order": "none"}, "notes_on_the_results": {"notes": ["As cut, the slab seems to have an electric field inside, from a polar cut or from charge that passes between its sides, and it wasn't relaxed. Another termination of this face needn't have one. Such a field tilts a slab's levels, and makes its energy depend on its thickness. So its figures are unreliable, and none is given as a value."], "on_the_method": {"known_error": "None applies, since it gives no value."}}, "run_times": {"this_property": ["The learned potential PET-OMat, first guess at the structure, which DFT may not use (10 atoms): 7 s on 4 vCPUs (Intel Xeon).", "The learned potential PET-OMat, screening and relaxations of candidate slabs (at most 128 atoms, 14 faces): 4.1 min on 16 vCPUs (Intel Xeon).", "r²SCAN+rVV10 single point, 4 runs: from 13 s (20 atoms, 49 k-points, cell with vacuum) to 30 s (10 atoms, 676 k-points) on 16 vCPUs (AMD EPYC), summing to 83 s.", "r²SCAN+rVV10 single point (10 atoms, 98 k-points): 19 s on 4 vCPUs (AMD EPYC).", "r²SCAN+rVV10 single point with band energies, 2 runs (10 atoms, bands at 1 k-point): 8 s (49 k-points) and 13 s (100 k-points) on 4 vCPUs (AMD EPYC).", "HSE06 single point with band energies (10 atoms, 49 k-points, bands at 1 k-point): 38 s on 16 vCPUs (AMD EPYC).", "Together these used 1.7 vCPU-hours.", "These runs were for 2 cuts of its faces together."]}}